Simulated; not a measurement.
{"formula": "SrLaMnO4", "space_group": "Cmcm", "property": "orbital make-up of the electronic states", "method": {"name": "r²SCAN+U (U = 1.7 eV on Mn), with Löwdin's projections of the states", "program": "our DFT code", "known_error": "In our tests on eleven compounds of Cr to Ni, VASP's U, which acts on other orbitals than our DFT code's, gave the d states 1 to 9 points more of the valence edge, in one made the lowest empty state another band's, and moved the d states' centre up by up to 0.4 eV and the anion's p down by up to 0.6 in the five where those were compared, while another choice of orbitals often changes a share by 10 to 60% of itself."}, "notes": ["Our DFT code projects the states on free atoms' orbitals, made orthogonal by Löwdin's method, and our own script averages over energy, so counts and shares are approximate.", "A shell's centre is the mean energy of the middle 80% of its filled states, over all its element's atoms, and its marks are the means around their 10% and 90% points. Its count includes its share of the bonds, so a formally empty shell has one too.", "What a shell has below the lowest energy that is counted, as in the 2s bands of N, O and F, is left out, so its count can be short.", "Energies are from the Fermi level, and states are counted down to −12 eV. A shell may have gaps between its marks, so its centre is a mean and needn't be a level. Weight in a distant band can pull a mark far out, and the centre too.", "The U lowers the filled states of the shell that it acts on and raises the empty ones, so these figures depend on its size.", "Densities of states are of both spins, and are converged to about 5%, except beside narrow peaks and in dips. Those at the Fermi level are averaged over about 0.1 eV, so beside a steep edge they take in its tail.", "The rest of the states lies in shells that aren't named, such as most elements' outer s, or in no orbital, as between the atoms. Most metals' empty p shells aren't projected on, so their neighbours' counts and shares take in part of that weight.", "The empty d shell of Sr is projected on for the shares, and not for the counts.", "The d shells of Sr and La are wide enough to take in part of the neighbours' states, so their weight in the filled states and at the Fermi level can be too high.", "The f shell of La is empty in the free atom, so its count is mixed in from other states, and its weight in the filled states and at the Fermi level depends much on the projection.", "The remaining notes are on the crystal's structure and ground state.", "r²SCAN+U can choose the wrong magnetic order, or give one to a crystal that really has none."], "caution": "The crystal's structure or ground state is in some doubt; see the notes after the results.", "structure": {"cell": {"a": 5.419, "b": 12.848, "c": 5.433}, "sites": [["Sr", "4c", 0, 0.1055, 0.25], ["La", "4c", 0, 0.3909, 0.25], ["Mn", "4c", 0, 0.7534, 0.25], ["O", "4c", 0, 0.5732, 0.25], ["O", "4c", 0, 0.9154, 0.25], ["O", "8d", 0.25, 0.25, 0]], "relaxed_in": "r²SCAN+U (U = 1.7 eV on Mn)", "starting_structure": "a calculated one from the Alexandria database"}, "values": {"filled_shells": {"La 5d": {"electrons_per_atom": 1.2, "centre_eV": -3.98, "lower_mark_eV": -5.8, "upper_mark_eV": -2.7}, "La 4f": {"electrons_per_atom": 0.2, "centre_eV": -3.15, "lower_mark_eV": -5.1, "upper_mark_eV": -2.2}, "Mn 3d": {"electrons_per_atom": 4.9, "centre_eV": -4.34, "lower_mark_eV": -6.5, "upper_mark_eV": -1.4}, "O 2p": {"electrons_per_atom": 5.0, "centre_eV": -3.66, "lower_mark_eV": -6.0, "upper_mark_eV": -2.2}}, "states_at_the_fermi_level_per_eV_per_atom": 0.14, "mean_states_per_eV_per_atom_in_ranges_from_the_fermi_level": {"−1.5 to 0 eV": 0.095, "−0.3 to 0 eV": 0.12, "0 to 0.3 eV": 0.092, "0 to 1.5 eV": 0.061}, "shares_at_the_fermi_level_percent": {"O 2p": 48, "Mn 3d": 43, "La 5d": 2, "Sr 4d": 1, "La 4f": 1, "the rest": 6}, "states_at_the_fermi_level_per_eV_per_atom_of_its_element": {"Sr 4d": 0.012, "La 5d": 0.015, "La 4f": 0.007, "Mn 3d": 0.42, "O 2p": 0.12}}, "ground_state": {"method": "r²SCAN+U", "program": "our DFT code", "energy_above_hull_meV_per_atom": 9, "magnetic_order": "ferromagnetic", "kind_of_order_is_decided_in_this_method": false}, "notes_on_the_results": {"notes": ["Within 1.5 eV of the Fermi level the density of states, per eV and atom and averaged over about 0.1 eV, is highest (0.14) at the Fermi level. It stays above half of that from −1.23 to +0.18 eV. Unaveraged, it is under 0.002, as in a gap or a very light band, from about −1.68 to −1.48 eV.", "The remaining notes are on the crystal's structure and ground state.", "The crystal lies 9 meV per atom above another structure of this formula, one from our own calculations in space group Cmmm.", "The magnetic order is undecided, since the lowest states are too close to rank with confidence.", "The electrons with a U may settle in several states, and this is the lowest that a search found in this cell.", "The crystal comes out as a metal with its U, which suits insulators: a U favours moments, and an order of charges or orbitals that would open a gap can be missed."]}, "run_times": {"this_property": ["Our DFT code, r²SCAN+U single point with density of states, 2 runs (14 atoms, 7×7×7 k-mesh, 2,028-point k-mesh for the density of states, spin-polarised): 41 s to 1.8 min each on 16 vCPUs.", "Of these, the runs added for the analysis of the shells (methods run: r²SCAN+U) used 28 vCPU-minutes.", "Of these, the runs added for the analysis of the Fermi level (methods run: r²SCAN+U) used 11 vCPU-minutes.", "A calculation may also rest on runs that weren't added for it."]}}